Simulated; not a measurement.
{"formula": "MgNi7Sb2", "space_group": "I4/mmm", "property": "Mössbauer parameters", "of": {"nucleus": "121Sb"}, "method": {"name": "r²SCAN", "program": "dft", "known_error": "In our tests its isomer shifts missed 16 measured ones by 0.5 mm/s on average, and its quadrupole couplings missed 83 measured ones of various elements, three of them Sb's, by 10% in the median."}, "notes": ["The parameters are for atoms at rest. Velocities are for the γ ray of 37.13 keV. The coupling is eQVzz, for the ground level's tabulated quadrupole moment Q of −543 mb (Stone, IAEA, INDC(NDS)-0833, 2021).", "The hyperfine field rests on the calculated magnetic order, leaves out its orbital and dipolar parts, and isn't given as a value. At Sb in Pd₂MnSb it was 15% too large (Phys. Rev. C 13, OSTI 7362589).", "The isomer shift is against InSb, from the density at the nucleus by a straight line that is fitted to the measured shifts of 16 sites. In our tests that line put InSb itself at +0.47 mm/s, and not at zero. How well it ranks similar crystals hasn't been tested.", "Spin–orbit coupling is left out, which can move the gradients at and beside Sb. In our tests it moved some heavy elements' by next to nothing, and Bi's in Bi₂Se₃ by over half.", "The gradients are those of the magnetic state, whose order, uneven filling of the orbitals or slight distortion can give a site a gradient or an asymmetry that the structure's symmetry forbids."], "caution": "The crystal's structure or ground state is in some doubt; see the notes after the results.", "values": {"sites": {"Sb": {"isomer_shift_mm_per_s": 1.94, "quadrupole_coupling_mm_per_s": 4.17, "Vzz_1e21_V_per_m2": -9.5, "asymmetry": 0, "Vzz_axis": "along c", "contact_hyperfine_field_T": null}}}, "structure": {"cell": {"a": 3.618, "c": 21.394}, "sites": [["Mg", "2a", 0, 0, 0], ["Ni", "2b", 0, 0, 0.5], ["Ni", "4d", 0, 0.5, 0.25], ["Ni", "8g", 0, 0.5, 0.0836], ["Sb", "4e", 0, 0, 0.3331]], "relaxed_in": "r²SCAN", "starting_structure": "a guess, made by putting other elements into a known structure and scaling its cell"}, "ground_state": {"method": "r²SCAN", "program": "dft", "energy_above_hull_meV_per_atom": 164, "magnetic_order": "ferromagnetic", "kind_of_order_is_decided_in_this_method": false}, "notes_on_the_results": {"notes": ["At Sb the calculation gives a contact hyperfine field of −1.3 T, counted as positive along the crystal's net spin moment.", "By Löwdin's projections, Sb's valence shell holds 1.65 s and 3.67 p electrons, of which the p orbital along the axis of Vzz holds 1.29 electrons, and the two across it 1.19 each on average. These counts move charge from anions to cations, so they compare only between sites with like neighbours, and to about 0.03 electron. In our tests an imbalance of under 0.2 electron followed the gradient poorly. In a few test crystals an s electron was worth about −19 mm/s of shift, and a p electron +1.", "The remaining notes are on the crystal's structure and ground state.", "The magnetic order is undecided, since the lowest states are too close to rank with confidence. DFT often gives a metal weak moments that the real one lacks, so this one's may not be real."]}, "run_times": {"this_property": ["r²SCAN single point with electric field gradients, 2 runs (10 atoms, spin-polarised): 59 s (1,323 k-points) and 1.7 min (3,125 k-points) on 16 vCPUs (AMD EPYC).", "r²SCAN single point (10 atoms, 784 k-points, spin-polarised): 54 s on 16 vCPUs (AMD EPYC).", "Together these used 57 vCPU-minutes."]}}